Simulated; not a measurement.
{"formula": "TlEuW2O8", "space_group": "C2/c", "property": "refractive index and optical absorption", "method": {"name": "r²SCAN by independent particles, moved to HSE06's gap, without excitons, local fields, phonons or spin–orbit coupling", "program": "dft", "known_error": "We have no test on magnets, and in our tests on 54 other crystals with direct gaps over 1.2 eV, it missed the refractive index measured below the gap by 3% on average."}, "notes": ["Spin–orbit coupling, which is left out, splits a partly filled f shell, and may change the gap and this spectrum markedly.", "The onsets share the error of HSE06's gap. We have no test on trivalent europium, whose empty 4f level may set the gap, and in our tests on three chalcogenides of divalent europium, whose gaps start from 4f levels, HSE06 was 1 to 1.5 eV narrower than the measured gap.", "Coordinates of k are in the reciprocal axes of the conventional cell.", "The remaining notes are on the crystal's structure and ground state.", "r²SCAN puts Eu's filled 4f levels too high, which narrows the gap of a compound of divalent Eu or closes it, and its volume can be 5% too small. It also binds trivalent Eu too weakly, by about 0.6 eV for each Eu atom beyond its usual error, in our test against measurement.", "Beside the open 4f shell of trivalent Ce, Eu or Yb, the gap in r²SCAN usually opens at the 4f levels, and was 4 to 8 times too narrow in our tests on five oxides.", "r²SCAN can choose the wrong magnetic order, or give one to a crystal that really has none."], "caution": "Some of these results are doubtful; see the notes after them.", "structure": {"cell": {"a": 10.745, "b": 10.61, "c": 7.593, "beta": 130.56}, "sites": [["Tl", "4e", 0, 0.2062, 0.25], ["Eu", "4e", 0, 0.7721, 0.25], ["W", "8f", 0.1948, 0.4992, 0.7329], ["O", "8f", 0.0253, 0.3941, 0.9744], ["O", "8f", 0.1299, 0.0785, 0.6916], ["O", "8f", 0.1888, 0.4288, 0.4401], ["O", "8f", 0.2299, 0.1564, 0.1331]], "relaxed_in": "r²SCAN", "starting_structure": "a calculated one from the Materials Project"}, "values": {"refractive_index_at_long_wavelengths": 2.14, "electronic_permittivity": 4.59, "refractive_index_at_589_nm": 2.22, "refractive_index_at_589_nm_by_polarisation": {"at 17° from c": 2.17, "at 24° from a": 2.22, "along b": 2.28}, "birefringence_at_long_wavelengths": 0.079, "birefringence_at_589_nm": 0.108, "abbe_number": null, "onset_of_direct_absorption_at_1_per_μm_eV": 2.77, "onset_above_band_gap_eV": 0.1, "onset_of_direct_absorption_at_10_per_μm_eV": 2.94, "direct_absorption_at_589_nm_per_μm": 0, "efficiency_of_an_ideal_solar_cell_0.5_μm_thick_by_direct_absorption_percent": 7.5}, "ground_state": {"method": "r²SCAN", "program": "dft", "energy_above_hull_meV_per_atom": 0, "magnetic_order": "ferromagnetic", "kind_of_order_is_decided_in_this_method": false}, "notes_on_the_results": {"notes": ["Every transition is moved up by 2.20 eV, which makes the least direct gap 2.70 eV, as in HSE06. The band gap in HSE06 is 2.67 eV, and without a phonon or the flip of a spin nothing is absorbed between the two.", "The transition across r²SCAN's least direct gap, at the zone-boundary point k = (0, 1, 0), is forbidden or nearly so: its Kane energy 2|p|²/m is under 0.01 eV. No transition at that point up to 3.0 eV higher has a mean Kane energy of 1 eV.", "Some polarisation reaches 1 per μm at 2.75 eV, and at 2.86 eV all of them do, a spread of 0.12 eV. The first polarisation lies at 4° from a and the last at 27° from c, 73° apart.", "Up to 10 eV, the mean ε₂, smoothed by 0.1 eV, has peaks of 1.3 at 3.0 eV and 8.0 at 7.4 eV.", "The mean index rises by 0.1000 from 656 to 486 nm, for an Abbe number of 12.2, which doesn't count, since the crystal absorbs at or near those wavelengths.", "Sunlight (AM1.5G) offers 4.3 mA/cm² above the band gap of 2.67 eV, of which a film 500 nm thick on a mirror, with no reflection at its front, absorbs 3.5. With only the radiative loss of a perfect absorber with that gap, a film's efficiency would be 7.5%. That is as uncertain as the absorption near the edge.", "The shift exceeds the gap that it corrects, so the strength of the absorption near the edge is uncertain. Where that absorption is strong, the index is uncertain too, even at long wavelengths. In a magnet one shift for all transitions is crude, and those within an ion's own shell, which colour many such crystals, are missing. With Tl, spin–orbit coupling could lower the edge by anything from almost nothing to about 1.2 eV, and no value from this spectrum is corrected for that. If p, d or f levels of Tl and W form a band edge, spin–orbit coupling mixes them, which can brighten a weak or forbidden transition, though not one that parity forbids, and can shrink the spread between polarisations. r²SCAN misplaces the f levels of Eu, so the transitions from or to them are unreliable.", "The remaining notes are on the crystal's structure and ground state.", "Its Eu has a moment of about 6 μB, which marks it as trivalent, or nearly so. The real trivalent ion has no moment in its ground state, since its orbital moment, which is left out here, cancels its spin. r²SCAN also puts its one empty majority-spin 4f level at or just above the Fermi level, which closes any real gap or makes it far too narrow.", "The magnetic order is undecided, since the lowest states are too close to rank with confidence."]}, "run_times": {"this_property": ["HSE06 single point with band energies (24 atoms, 3×3×3 k-mesh, bands at 7 k-points, spin-polarised): 3.3 min on 16 vCPUs (Intel Xeon).", "r²SCAN single point with independent-particle optics (24 atoms, 5×5×5 k-mesh, 227 bands, k·p interpolation between the k-points, spin-polarised): 2.8 min on 16 vCPUs (Intel Xeon).", "r²SCAN single point with independent-particle optics (24 atoms, 5×5×5 k-mesh, 1 k-point for the optics, 72 empty bands, spin-polarised): 2.6 min on 16 vCPUs (Intel Xeon).", "Together these used 2.3 vCPU-hours."]}}